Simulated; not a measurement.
{"material": "amorphous SiO₂/largely crystalline HfO₂ with an oxide layer of 75% In and 25% Mg", "family": "dipole layers between amorphous silica and largely crystalline hafnia", "design": {"dopant": "Mg", "codopant": "In", "share": 75}, "added_cations_1e14_per_cm2": {"In": 5.44, "Mg": 1.81}, "method": "Learned potentials made this structure. NEP89 quenched the two films, and PET-MAD relaxed them, and then, with every mass set to 25 u, melted the middle of the stack at 5000 K, held it at 3200 K for 4.5 ps, cooled it to 1400 K in 9 ps and then to 100 K, and relaxed it. r²SCAN at 500 eV (PAW, Γ point, dipole correction) then relaxed it for up to 12 steps, towards 0.12 eV/Å. Atoms tagged 0 stayed where the potentials put them, and those tagged 2 moved as one body. The undoped stacks' and crystalline oxides' values were calculated beforehand in the DFT code, with the same PAW files. A threshold shift is the vacuum step of a blank, which is the same stack with a layer of HfO₂, less this stack's.", "check_against_measurements": "This method missed its check: for six elements, differences between mean shifts were 0.32 V off, where 0.25 was allowed and predicting no change gives 0.44. That supports a large change's direction, and not its size. The other quantities are unchecked. No measured shift was compared for In.", "limits": "There is no silicon channel, gate metal or fixed charge, and the layer was put at the interface by hand. The potentials have no explicit long-range electrostatics. PET-MAD's energies favour large dipoles more than r²SCAN's do, so it probably exaggerates differences between layers. The slab's free faces can set its gap. The melt's height is fixed by an assumed volume for each oxide, which the added thickness mostly repeats.", "note": "This is one small glass. Its step scatters from glass to glass by 0.6 to 1.2 V, depending on the layer, so only the mean of many is a prediction. A state's shares are as the DFT code divides it among the atoms, and another division would give other shares.", "zero_of_the_shifts": "The blank only adds HfO₂ to HfO₂, which should shift nothing, yet its vacuum step lies 0.26 ± 0.05 V from that of the stack with no layer, for an unknown cause. So the zero of these shifts is unsure by about that much, and those from the blank were mostly more negative than the measured ones.", "threshold_shift_of_all_cells_V": {"mean": -0.276, "standard_error": 0.065, "cells": 128, "mean_from_the_stack_with_no_layer": -0.012}, "r2SCAN": {"vacuum_step_hafnia_less_silica_eV": -0.561, "slab_gap_eV": 2.819, "highest_filled_state_shares": {"O": 0.95, "Si": 0.0, "Hf": 0.05, "In": 0.0, "Mg": 0.0}, "lowest_empty_state_shares": {"O": 0.56, "Si": 0.05, "Hf": 0.04, "In": 0.33, "Mg": 0.02}, "threshold_shift_V": -1.23, "largest_force_left_eV_per_angstrom": 0.085, "dopants": {"In": {"effective_coordination_number": 4.82, "oxygen_bond_angstrom": 2.139, "share_of_its_oxygens_on_Si": 0.62, "share_of_its_oxygens_on_Hf": 0.5}, "Mg": {"effective_coordination_number": 3.92, "oxygen_bond_angstrom": 1.985, "share_of_its_oxygens_on_Si": 0.5, "share_of_its_oxygens_on_Hf": 0.38}}, "Si_O_Si_bridges": 40, "oxygens_on_one_Si": 16, "O_O_bonds": 0}, "structure_from_the_learned_potentials": {"cell_angstrom": [10.5, 10.5, 29.0], "elements": "O O Si O Si O Si O O O O Si O Si O O Si O O O O O O Si O O O O Si O O O Si Si Si O O Si O O Si O Si O O Si Si O O Si O Si Si O Si Si O O O O O O O O O O O Si O O Si Si Hf O O Hf O Hf Hf O O O O O O Hf O Hf O O O O O Hf Hf O Hf Hf O O Hf Hf O O Hf Hf Hf O O Hf O Hf O O O O O O Hf Hf O O O Hf O Hf O O O O O O O O O O O O Hf O O O Hf Hf In In O In O O In In O O O Mg Mg O O In O O O", "tags": "1110001100010010101011111100111101111010010011000101000010111001101101012222221122122222112122221221112112112121112222121212112111211111211211211111111111111111111", "positions_angstrom": [[5.17, 5.089, 9.672], [4.492, 1.341, 10.227], [0.635, 7.273, 11.467], [10.055, 2.446, 9.088], [4.059, 4.326, 6.138], [10.076, 6.903, 7.929], [5.65, 1.795, 11.291], [0.777, 3.635, 11.349], [9.13, 8.247, 6.051], [6.52, 6.773, 7.892], [8.006, 0.011, 5.983], [4.001, 8.231, 10.168], [5.602, 4.932, 6.072], [1.937, 6.441, 5.83], [1.016, 7.582, 9.912], [5.473, 0.71, 6.72], [5.207, 5.893, 16.105], [7.048, 4.171, 8.124], [7.095, 7.085, 12.421], [9.766, 10.467, 7.836], [9.152, 0.158, 10.178], [5.599, 8.28, 9.979], [3.259, 9.63, 9.711], [3.143, 0.754, 9.56], [6.44, 3.053, 10.604], [1.011, 8.486, 12.476], [3.003, 5.303, 5.292], [2.064, 6.485, 7.455], [8.533, 0.592, 11.598], [6.623, 1.376, 15.647], [2.622, 4.641, 9.982], [5.006, 1.868, 12.719], [3.913, 1.186, 6.564], [8.057, 6.746, 11.157], [6.609, 4.368, 9.715], [3.754, 7.951, 11.717], [3.162, 4.17, 12.608], [9.46, 9.825, 6.346], [3.858, 5.072, 15.742], [7.665, 1.368, 8.177], [1.809, 9.397, 6.087], [8.063, 7.77, 9.896], [6.841, 5.403, 7.069], [6.835, 9.361, 8.096], [8.804, 10.239, 12.89], [2.12, 4.62, 11.511], [6.793, 7.977, 8.951], [0.389, 10.054, 5.562], [3.007, 0.001, 5.854], [1.804, 8.708, 13.881], [3.948, 2.685, 5.845], [3.713, 5.348, 9.029], [1.074, 7.456, 8.29], [0.328, 6.162, 5.525], [9.141, 1.09, 8.852], [9.542, 6.713, 6.403], [0.806, 8.395, 15.162], [3.537, 4.511, 7.618], [6.952, 0.776, 11.397], [2.293, 10.246, 14.046], [1.487, 6.015, 11.971], [3.166, 1.264, 8.009], [1.465, 8.93, 7.65], [9.02, 2.744, 15.484], [3.568, 6.976, 9.21], [2.218, 7.992, 5.325], [8.772, 0.068, 15.652], [0.402, 2.289, 10.529], [8.254, 5.712, 6.289], [1.718, 1.349, 10.268], [6.946, 0.243, 7.226], [8.184, 1.515, 16.181], [9.888, 8.678, 23.271], [2.885, 2.181, 21.702], [8.134, 4.585, 23.698], [8.137, 0.77, 22.183], [9.883, 2.183, 21.699], [4.636, 0.77, 22.186], [5.32, 8.711, 18.06], [7.504, 3.541, 19.57], [2.885, 7.428, 21.686], [1.136, 9.822, 23.703], [8.301, 0.734, 20.087], [8.14, 9.827, 23.704], [9.887, 4.901, 21.883], [6.387, 8.679, 23.275], [6.385, 10.155, 21.894], [1.138, 6.016, 22.166], [5.938, 6.326, 14.715], [0.154, 2.396, 19.239], [4.633, 9.826, 23.708], [1.579, 7.387, 17.979], [9.892, 7.429, 21.683], [2.887, 3.434, 23.284], [6.386, 3.437, 23.279], [8.134, 2.141, 23.655], [1.746, 3.334, 18.343], [9.885, 3.435, 23.281], [9.888, 10.155, 21.887], [8.502, 5.857, 19.9], [3.053, 0.05, 19.228], [6.51, 5.569, 19.113], [4.638, 2.139, 23.659], [2.785, 4.978, 18.427], [9.714, 8.778, 16.282], [1.137, 0.77, 22.181], [9.383, 3.784, 19.962], [4.517, 7.265, 16.796], [1.136, 7.38, 23.642], [10.09, 6.865, 18.819], [1.137, 4.579, 23.699], [10.106, 4.684, 16.122], [1.018, 6.138, 20.117], [3.824, 8.572, 19.359], [6.386, 4.902, 21.878], [8.139, 7.386, 23.637], [6.382, 2.181, 21.699], [2.888, 4.899, 21.885], [2.86, 6.677, 19.473], [8.137, 6.019, 22.164], [4.741, 5.928, 19.987], [4.638, 4.583, 23.7], [9.559, 8.83, 18.4], [2.886, 8.677, 23.274], [1.169, 0.119, 19.917], [4.884, 1.319, 16.81], [1.132, 2.136, 23.656], [6.715, 7.455, 18.601], [0.416, 0.076, 17.028], [3.545, 1.853, 15.316], [6.388, 7.432, 21.685], [9.137, 4.984, 14.291], [10.23, 4.692, 18.306], [3.815, 10.107, 17.307], [6.225, 0.007, 18.019], [8.421, 1.574, 17.776], [4.64, 7.385, 23.637], [9.675, 6.647, 16.825], [6.562, 1.598, 19.404], [2.886, 10.153, 21.89], [1.115, 2.453, 13.998], [4.706, 0.791, 20.074], [4.637, 6.018, 22.164], [9.935, 0.4, 18.855], [2.71, 3.785, 14.562], [7.337, 9.852, 14.249], [9.6, 1.958, 11.709], [2.396, 6.824, 16.118], [2.937, 1.788, 18.168], [7.696, 5.281, 10.524], [1.48, 1.102, 15.581], [9.811, 3.212, 13.448], [8.229, 8.144, 15.102], [9.587, 6.821, 11.684], [5.37, 9.539, 14.001], [7.857, 6.481, 14.166], [4.09, 0.576, 13.745], [6.208, 5.215, 17.173], [5.531, 2.622, 18.053], [4.989, 7.6, 13.279], [1.072, 3.146, 16.54], [1.222, 5.334, 15.254], [3.013, 7.653, 14.262]]}, "structure_after_r2SCAN": {"cell_angstrom": [10.5, 10.5, 29.0], "elements": "O O Si O Si O Si O O O O Si O Si O O Si O O O O O O Si O O O O Si O O O Si Si Si O O Si O O Si O Si O O Si Si O O Si O Si Si O Si Si O O O O O O O O O O O Si O O Si Si Hf O O Hf O Hf Hf O O O O O O Hf O Hf O O O O O Hf Hf O Hf Hf O O Hf Hf O O Hf Hf Hf O O Hf O Hf O O O O O O Hf Hf O O O Hf O Hf O O O O O O O O O O O O Hf O O O Hf Hf In In O In O O In In O O O Mg Mg O O In O O O", "tags": "1110001100010010101011111100111101111010010011000101000010111001101101012222221122122222112122221221112112112121112222121212112111211111211211211111111111111111111", "positions_angstrom": [[5.178, 5.075, 9.679], [4.502, 1.296, 10.222], [0.711, 7.147, 11.446], [10.055, 2.446, 9.088], [4.059, 4.326, 6.138], [10.076, 6.903, 7.929], [5.658, 1.748, 11.289], [0.831, 3.509, 11.378], [9.13, 8.247, 6.051], [6.52, 6.773, 7.892], [8.006, 0.011, 5.983], [4.016, 8.21, 10.217], [5.602, 4.932, 6.072], [1.937, 6.441, 5.83], [1.033, 7.559, 9.908], [5.473, 0.71, 6.72], [5.561, 5.425, 15.964], [7.048, 4.171, 8.124], [7.237, 6.998, 12.408], [9.766, 10.467, 7.836], [9.128, 0.106, 10.127], [5.607, 8.24, 9.978], [3.279, 9.589, 9.698], [3.157, 0.71, 9.548], [6.414, 3.027, 10.605], [1.134, 8.281, 12.512], [3.003, 5.303, 5.292], [2.064, 6.485, 7.455], [8.546, 0.494, 11.57], [7.046, 0.984, 15.55], [2.628, 4.512, 9.927], [5.008, 1.753, 12.726], [3.913, 1.186, 6.564], [8.134, 6.684, 11.099], [6.608, 4.337, 9.71], [3.879, 8.039, 11.799], [3.287, 4.015, 12.497], [9.46, 9.825, 6.346], [4.232, 4.611, 15.539], [7.665, 1.368, 8.177], [1.809, 9.397, 6.087], [8.081, 7.744, 9.875], [6.841, 5.403, 7.069], [6.835, 9.361, 8.096], [8.858, 10.053, 12.779], [2.191, 4.481, 11.476], [6.793, 7.977, 8.951], [0.389, 10.054, 5.562], [3.007, 0.001, 5.854], [2.075, 8.325, 13.849], [3.948, 2.685, 5.845], [3.711, 5.312, 9.047], [1.074, 7.456, 8.29], [0.328, 6.162, 5.525], [9.141, 1.09, 8.852], [9.542, 6.713, 6.403], [1.108, 7.94, 15.128], [3.537, 4.511, 7.618], [6.977, 0.757, 11.39], [2.582, 9.848, 14.046], [1.585, 5.891, 11.901], [3.166, 1.264, 8.009], [1.465, 8.93, 7.65], [9.386, 2.418, 15.479], [3.537, 6.924, 9.314], [2.218, 7.992, 5.325], [9.241, -0.28, 15.552], [0.419, 2.206, 10.508], [8.254, 5.712, 6.289], [1.718, 1.265, 10.225], [6.946, 0.243, 7.226], [8.597, 1.128, 16.123], [10.344, 7.955, 23.115], [3.34, 1.457, 21.546], [8.589, 3.861, 23.541], [8.593, 0.047, 22.026], [10.338, 1.46, 21.543], [5.091, 0.047, 22.029], [5.729, 8.217, 17.935], [7.937, 2.976, 19.458], [3.341, 6.705, 21.53], [1.592, 9.099, 23.547], [8.701, 0.075, 19.94], [8.595, 9.104, 23.547], [10.342, 4.178, 21.727], [6.843, 7.956, 23.119], [6.841, 9.432, 21.737], [1.594, 5.293, 22.009], [6.244, 5.988, 14.601], [0.637, 1.896, 19.102], [5.089, 9.103, 23.552], [1.951, 6.906, 17.924], [10.347, 6.706, 21.527], [3.343, 2.711, 23.128], [6.842, 2.714, 23.123], [8.59, 1.418, 23.498], [2.194, 2.875, 18.175], [10.34, 2.712, 23.125], [10.344, 9.432, 21.731], [8.926, 5.278, 19.761], [3.474, -0.476, 19.115], [6.924, 5.02, 18.958], [5.093, 1.416, 23.503], [3.223, 4.531, 18.127], [10.054, 8.355, 16.26], [1.592, 0.046, 22.025], [9.819, 3.247, 19.776], [4.865, 6.764, 16.717], [1.592, 6.657, 23.485], [10.534, 6.373, 18.779], [1.592, 3.855, 23.543], [10.452, 4.324, 16.04], [1.489, 5.447, 19.965], [4.234, 8.017, 19.236], [6.842, 4.179, 21.721], [8.595, 6.663, 23.48], [6.837, 1.458, 21.542], [3.344, 4.176, 21.729], [3.314, 6.126, 19.337], [8.593, 5.296, 22.007], [5.154, 5.272, 19.834], [5.094, 3.86, 23.543], [9.981, 8.341, 18.369], [3.342, 7.954, 23.117], [1.596, -0.428, 19.836], [5.249, 0.839, 16.713], [1.588, 1.412, 23.5], [7.073, 6.919, 18.5], [0.815, -0.4, 16.978], [3.871, 1.424, 15.272], [6.844, 6.708, 21.528], [9.419, 4.684, 14.249], [10.643, 4.203, 18.149], [4.206, 9.61, 17.218], [6.664, -0.507, 17.779], [8.823, 1.134, 17.722], [5.096, 6.662, 23.48], [10.013, 6.226, 16.785], [7.017, 1.04, 19.26], [3.342, 9.43, 21.734], [1.415, 2.028, 13.841], [5.194, 0.12, 19.908], [5.092, 5.294, 22.008], [10.387, -0.102, 18.798], [3.078, 3.304, 14.404], [7.618, 9.54, 14.311], [9.66, 1.826, 11.682], [2.758, 6.332, 16.045], [3.362, 1.3, 18.104], [7.726, 5.232, 10.482], [1.746, 0.708, 15.484], [10.123, 2.91, 13.448], [8.498, 7.809, 15.11], [9.663, 6.694, 11.629], [5.632, 9.267, 14.048], [8.141, 6.189, 14.086], [4.333, 0.222, 13.664], [6.586, 4.724, 17.004], [5.927, 2.098, 17.977], [5.219, 7.366, 13.251], [1.493, 2.689, 16.396], [1.563, 4.9, 15.138], [3.279, 7.247, 14.188]]}, "run_times": ["melt and quench of 2 cells with the learned potential PET-MAD, 64 runs (163 atoms): 2,043 to 5,865 s each on 4 vCPUs (AMD EPYC, Intel Xeon).", "r²SCAN relaxation, 128 runs (163 atoms): 87 to 713 s each on 16 vCPUs (AMD EPYC, Intel Xeon).", "HSE06 single point, 4 runs (163 atoms): 634 to 851 s each on 16 vCPUs (AMD EPYC, Intel Xeon)."]}